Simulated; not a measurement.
{"formula": "Sc3Co2Cu", "space_group": "P4/mmm", "property": "electric field gradients and quadrupole couplings", "method": {"name": "r²SCAN", "program": "dft", "known_error": "In our tests on 74 crystals, none a known magnet or with a U, 83 quadrupole couplings lay typically 10% from the measured ones, but small ones can be far off, and in four salts with nearly degenerate d orbitals Fe's Mössbauer splittings were mostly 1.6 to 3 times too large."}, "notes": ["The gradients are for atoms at rest. Vzz is the tensor's principal value of largest size. A coupling is the size of eQVzz/h, for the isotope's tabulated quadrupole moment Q (Stone, IAEA, INDC(NDS)-0833, 2021). A site's number counts its element's sites in the structure's order.", "The gradients are those of the magnetic state, whose order, uneven filling of the orbitals or slight distortion can give a site a gradient or an asymmetry that the structure's symmetry forbids. Where it makes a site's atoms differ, the largest is given. An NQR line leaves out the hyperfine field of that order, which would split it.", "The remaining notes are on the crystal's structure and ground state.", "r²SCAN can give a metal moments that are too large, or that the real one lacks, and can choose the wrong order."], "caution": "Some of these results are doubtful; see the notes after them.", "structure": {"cell": {"a": 3.187, "c": 9.505}, "sites": [["Sc", "1a", 0, 0, 0], ["Sc", "2g", 0, 0, 0.3243], ["Co", "2h", 0.5, 0.5, 0.1681], ["Cu", "1d", 0.5, 0.5, 0.5]], "relaxed_in": "r²SCAN", "starting_structure": "a calculated one from the Alexandria database"}, "values": {"sites": {"Sc1": {"Vzz_1e21_V_per_m2": 0.04}, "Sc2": {"Vzz_1e21_V_per_m2": 0.64, "asymmetry": 0.0, "isotope": "45Sc", "quadrupole_coupling_size_MHz": 3.41, "highest_NQR_line_MHz": 0.731}, "Co": {"Vzz_1e21_V_per_m2": 0.68, "asymmetry": 0.0, "isotope": "59Co", "quadrupole_coupling_size_MHz": 6.91, "highest_NQR_line_MHz": 1.48}, "Cu": {"Vzz_1e21_V_per_m2": -1.49, "asymmetry": 0.0, "Vzz_axis": "along c", "isotope": "63Cu", "quadrupole_coupling_size_MHz": 7.93, "highest_NQR_line_MHz": 3.96}}}, "ground_state": {"method": "r²SCAN", "program": "dft", "energy_above_hull_meV_per_atom": 0, "magnetic_order": "ferromagnetic", "kind_of_order_is_decided_in_this_method": false}, "notes_on_the_results": {"notes": ["By Löwdin's projections, Cu's d orbitals hold 9.69 electrons, and dxy + dx²−y² − (dxz + dyz)/2 − dz² is +0.02, with z along the axis of Vzz. These counts move charge from anions to cations, so they compare only between sites with like neighbours, and to about 0.03 electron. A positive imbalance makes Vzz more positive, but uneven p orbitals, which aren't counted, often outweigh it.", "At Sc1, Sc2 and Co, a coarser mesh of k-points may change the gradient by up to a quarter, or by 0.04 × 10²¹ V/m² where it is small.", "At Sc1 the asymmetry comes out as 0.00, and 45Sc's coupling and highest NQR line as 0.206 and 0.044 MHz. Only Vzz is given as a value, and it shows only that the gradient is near zero, since in a metal so small a one may be mostly the k-mesh's noise.", "The remaining notes are on the crystal's structure and ground state.", "The magnetic order is undecided, since the lowest states are too close to rank with confidence."]}, "run_times": {"this_property": ["r²SCAN single point with electric field gradients, 2 runs (6 atoms, spin-polarised): 29 s (1,960 k-points) and 56 s (3,888 k-points) on 16 vCPUs (AMD EPYC).", "r²SCAN single point (6 atoms, 968 k-points, spin-polarised): 67 s on 4 vCPUs (AMD EPYC).", "Together these used 27 vCPU-minutes."]}}